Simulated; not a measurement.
{"formula": "FrVMo2O8", "space_group": "P-3m1", "property": "magnetic ordering temperature, exchange couplings and magnons", "method": {"name": "r²SCAN+U (U = 1 eV on V and 2.7 eV on Mo) fit to collinear orders' energies, with a classical Monte Carlo", "program": "The DFT code and UppASD 6.0.2", "known_error": "On oxides and fluorides with a U it was mostly too low, and came within a quarter of the measured ordering temperature for 7 of 9 in our first test but only 1 of 11 in a second, where it gave 0.1 to 2 times the measured one, and it was far too high for a ferromagnetic iodide."}, "notes": ["These values belong to the calculated collinear order, which may well not be the real one, and another order would have others.", "The couplings are from the energies of collinear orders, with the relaxed crystal held. 6 runs were made, in cells of up to 24 atoms. The k-meshes have 24 to 36 points.", "The model leaves out anisotropy, which can hold a collinear order against a small gain.", "The Curie–Weiss temperature is much rougher than an ordering temperature, and can have the wrong sign where couplings compete.", "A coupling's neighbours are the number of such pairs that an atom of its first site has, on average.", "With the same couplings, quantum spins S would have mean-field and Curie–Weiss temperatures (S + 1)/S times as large as these classical ones.", "With a U the couplings and magnons may still be too strong. Classical spins order too low, which can hide that in the temperature.", "The values leave out spin–orbit coupling.", "The remaining notes are on the crystal's structure and ground state.", "Nearly all the compounds of Fr from which the hull is built are copies of like elements' compounds, so a missing competing phase is likelier than usual.", "In our tests on oxides, the gap in r²SCAN with a U missed measured ones by 0.5 eV on average, and was about as often too wide as too narrow.", "r²SCAN+U can choose the wrong magnetic order, or give one to a crystal that really has none."], "caution": "Some of these results are doubtful; see the notes after them.", "structure": {"cell": {"a": 5.724, "c": 8.297}, "sites": [["Fr", "1a", 0, 0, 0], ["V", "1b", 0, 0, 0.5], ["Mo", "2d", "1/3", "2/3", 0.2937], ["O", "2d", "1/3", "2/3", 0.0858], ["O", "6i", 0.1627, 0.8373, 0.3602]], "relaxed_in": "r²SCAN+U (U = 1 eV on V and 2.7 eV on Mo)", "starting_structure": "a guess, made by putting other elements into another crystal's structure, with its cell estimated from like compounds, by learned potentials and a fit to DFT's volumes"}, "values": {"neel_temperature_K": null, "mean_field_temperature_K": null, "curie_weiss_temperature_K": -13, "model_keeps_the_order": false, "magnon_bandwidth_meV": null, "mean_spins_with_what_they_induce_μB": {"V": 2.0}, "chief_couplings": [{"pair": "V–V", "distance_Å": 5.72, "neighbours": 6, "spins": "67% opposed", "J_meV": -0.56}, {"pair": "V–V", "distance_Å": 8.3, "neighbours": 2, "spins": "opposed", "J_meV": -0.01}]}, "ground_state": {"method": "r²SCAN+U", "program": "dft", "energy_above_hull_meV_per_atom": 0, "magnetic_order": "antiferromagnetic"}, "notes_on_the_results": {"notes": ["They are fitted to E = −Σ J e·e over pairs of unit vectors, so a positive J favours parallel spins. There are 2 couplings, out to 8.3 Å, which take in those of longer bonds. The fit misses the energies by 0.01 meV per spin, where those energies span 2.3 meV per spin.", "All of one atom's couplings add up to: V +1.14 meV. In such a sum each counts as positive where it favours this order. In the model, parallel spins lie 2.2 meV per spin above this order, with the structure held.", "Cooled in UppASD, the model ends in a spiral or canted state, 0.28 meV per spin below this order. That gain is 32.8% of the cooled state's energy. In that state the V–V pairs at 5.72 Å that are parallel in this order have a mean cosine of −0.50, and the V–V pairs at 5.72 Å that are opposed in this order have a mean cosine of −0.50.", "In a classical Monte Carlo (UppASD) the cooled state orders at 2.4 K, against 6.5 K in mean field. Since that state isn't the collinear order that was calculated, neither of its temperatures is given as a value. In one direction its order has next to no stiffness, since its layers or chains are hardly coupled or since couplings cancel, and a lone layer or chain of such spins never quite orders. So the Monte Carlo's figure is only an estimate: the temperature at which the order spreads across the finite sample that was simulated, or across one of its layers. Whether and where the real crystal orders would depend on its anisotropy and on quantum fluctuations, which are left out."]}, "run_times": {"this_property": ["r²SCAN+U single point, 4 runs (24 atoms, 24 k-points, spin-polarised): 22 to 40 s each on 16 vCPUs (Intel Xeon), summing to 1.9 min.", "r²SCAN+U single point, 2 runs (24 atoms, 36 k-points, spin-polarised): 2.1 to 3.6 min each on 4 vCPUs (Intel Xeon).", "UppASD, classical Heisenberg Monte Carlo temperature scan with the model's ground state (2 spins and 8 couplings per cell, supercells of some thousands of spins): 38 s on 16 vCPUs (AMD EPYC).", "Together these used 64 vCPU-minutes."]}}